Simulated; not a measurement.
{"formula": "La4FeBi2", "space_group": "I4/mmm", "property": "core-level shift in X-ray photoemission", "of": {"line": "Fe 2p", "reference": "LaFePO, in space group 129"}, "method": {"name": "r²SCAN without spin–orbit coupling, with a core electron lifted to the Fermi level on one atom in a supercell of 56 atoms, and the valence electrons relaxed (ΔSCF). Our own script subtracts the reference crystal's result", "program": "VASP 6.6.1", "known_error": "Our only tests on magnets were ten lines of Fe, Co, Ni, NiO, Co₃Sn₂S₂, CuBi₂O₄ and VN (to which r²SCAN gives moments), of which divalent Cu's lay 1.5 eV below the measured one, and the others from 0.7 below to 0.4 above, while in ionic oxides without moments most lines were about 1 eV too high."}, "notes": ["The spins were started in the crystal's ferromagnetic order. The reference, LaFePO, is calculated with no moments allowed, so any shift includes what the moments themselves do.", "A positive shift is a higher binding energy than the reference's. The initial-state part is from the level's depth in the ground state, and the screening part is positive where the hole is screened less well than in the reference. Satellites, vibrations and surfaces are left out.", "The level's depth is from the crystal's own cell, and the screening part from two runs of the supercell with the same settings, with the hole and without. There the hole's atom is a species of its own, and the others may have softer PAW files.", "The reference was calculated at its structure as relaxed in r²SCAN.", "The remaining notes are on the crystal's structure and ground state.", "r²SCAN puts the magnetic metals Cr, Fe and Co too low in energy beside many of their compounds, so one that has been made can seem unstable, most of all where that element is among its competing phases."], "caution": "The crystal's structure or ground state is in some doubt; see the notes after the results.", "structure": {"cell": {"a": 4.96, "c": 17.814}, "sites": [["La", "4c", 0, 0.5, 0], ["La", "4e", 0, 0, 0.1676], ["Fe", "2a", 0, 0, 0], ["Bi", "4e", 0, 0, 0.3562]], "relaxed_in": "r²SCAN+rVV10", "starting_structure": "a calculated one from the Alexandria database"}, "values": {"binding_energy_from_the_fermi_level_eV": 706.6, "binding_energy_shift_eV": -0.2, "initial_state_part_eV": -0.37, "screening_part_eV": 0.18, "counted_from": "the Fermi level", "reference_counted_from": "the Fermi level"}, "ground_state": {"method": "r²SCAN+rVV10", "program": "our DFT code", "energy_above_hull_meV_per_atom": 116, "magnetic_order": "ferromagnetic", "kind_of_order_is_decided_in_this_method": false}, "notes_on_the_results": {"notes": ["The remaining notes are on the crystal's structure and ground state.", "The magnetic order is undecided, since the lowest states are too close to rank with confidence. DFT often gives a metal weak moments that the real one lacks, so this one's may not be real."]}, "run_times": {"this_property": ["VASP, r²SCAN ground state with its core levels, 2 runs: 13 min (8 atoms, 648 k-points) and 56 min (7 atoms, 392 k-points, spin-polarised) on 16 vCPUs.", "VASP, r²SCAN ΔSCF core-level binding energy from a ground state and a core-hole run, 2 runs: 51 min (64 atoms, 3×3×3 k-mesh) and 5.9 h (56 atoms, 25 k-points, spin-polarised) on 16 vCPUs.", "Together these used 126 vCPU-hours.", "Its runs, timed or not, include those on its reference."]}}